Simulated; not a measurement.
{"step": "MoO2(NH2)Br2* → MoO2(NH)Br2* + H*", "face": "β-Mo₂N(001)", "about": "Part of a network of reactions for the thermal atomic layer deposition of Mo2N on itself. The slab was cut from the crystal at rev-vdW-DF2's lattice (a = 4.244, c = 7.987 Å), and is 10.3 Å thick, with its lowest 67% of atoms held and Mo and N outermost. In rev-vdW-DF2 it had the lowest surface energy of 12 endings with the film's own formula, of 8 low-index faces that aren't polar, each in its smallest cell. In rev-vdW-DF2's tests of this slab with Cl, CO and an adatom, a finer k-mesh than the energies' moved an energy of adsorption by up to 0.03 eV (1.3%), a wider cell (where the site was the same) by 0.01 eV (0.4%), and more held layers by 0.01 eV (0.6%), where the percentages are of those energies' mean size. In rev-vdW-DF2 3.5% of the bulk crystal's phonon modes are imaginary, down to 125i cm⁻¹, so it may distort, though this slab didn't. By that functional's static energies this ending would take up more N wherever the film is stable, so a lone fragment here binds to a face that would probably be partly covered. Vibrations are taken on a rigid slab, so by the reduced mass the stretch of a bond to one of its N, other than H's, can be a quarter or more too low. The film is taken to be this form of the crystal, though it may grow in another, or be amorphous.", "method": "Plane-wave PAW DFT in our DFT code. rev-vdW-DF2 made the structures and vibrations, from starts that learned potentials proposed, and r²SCAN+rVV10, optB88-vdW and RPBE are single points on those structures. optB88-vdW is close kin to rev-vdW-DF2, so their agreement shows little, and RPBE has no dispersion, so it binds large fragments too weakly. A star marks what is adsorbed. Each fragment is alone in its cell on a clean face, where a film that grows is crowded and rough. Energies are electronic, with no zero-point energy unless they say so. The slab is Mo72N36, with its lowest 72 atoms held, in a cell of 1.08 nm² by 27.5 Å, with a dipole correction. Its k-mesh is 2×2 shifted for structures and 3×3 shifted for energies, which are extrapolated from a Gaussian smearing of 0.2 eV. Each energy had a search for lower electronic states. rev-vdW-DF2's also tested for a magnet, and the other methods have spin only where it found one. Wavenumbers are with the slab held still, so by the reduced mass the stretch of a bond to one of its atoms is too low, by up to about half where that atom is much the lighter. Reactants and products are each at their lowest found, and apart, from runs that aren't among those timed here. Atoms count as bonded within 1.22 times the sum of their covalent radii plus 0.1 Å, and hollows of different stacking aren't told apart.", "search": "The learned potential PET-MAD began 18 scans and 40 guesses with the bonds half made, and refined the lowest, which it also tried at 24 other places. Another learned potential climbed from 32 copies of the lowest tops. DFT tried 1 of the lowest paths, and a lower one may exist. Moves between sites and conformers are taken to be faster than the step. One calculator jumped between all these structures, which is the likely cause of any warning on its trajectory's energy.", "known_errors": ["Against 15 barriers of small molecules on Ru, Rh, Ir and NiAl, derived from measurements (three are those of functionals that match molecular beams, one of them RPBE), the mean absolute error was 0.41 eV (46% of the mean size) in rev-vdW-DF2, 0.50 (55%) in r²SCAN+rVV10, 0.35 (39%) in optB88-vdW and 0.16 (18%) in RPBE. On average rev-vdW-DF2 put the 7 from the gas 0.56 eV (77%) too low, the 5 splittings on the surface 0.29 eV (31%) too low and the 3 recombinations 0.28 eV (22%) too high. In rev-vdW-DF2, 29 differences between them of over 0.2 eV (0.87 on average) were 58% off, and 86% had the right sign. So rev-vdW-DF2 missed our pass mark (0.2 eV and 25%, with differences under 50% off and 85% right in sign). RPBE met it. Trends between faces are barely tested. No measured case had a halogen, a precursor or a large ligand, or was on Mo or a silicide.", "In all 26 whole reactions that were checked against tabulated enthalpies (of metal halides, carbonyls and RuO₄), all four methods put the way from the gaseous precursor to the film too far uphill, by a mean 1.6 to 1.9 eV a molecule (47% to 57% of the mean size). Their spread doesn't show this error, and how it's shared among the steps is unknown.", "A random 162 steps were searched again on PET-MAD alone, about three times as hard and from another seed. In rev-vdW-DF2 its top was over 0.1 eV lower (about 14% of a typical barrier) in 24, and that much higher in 11. Only 10 of the lower ones were converged saddles that lead to the products, and those were at most 0.5 eV lower.", "As a test of the program alone, VASP made r²SCAN+rVV10 single points on the same structures for 1099 steps of smaller fragments without spin. Its barriers differed from our DFT code's by a mean 0.004 eV (0.6% of their mean size), and by at most 0.03."], "outcome": "The top is a saddle that was converged on DFT's forces, with a negative curvature along its mode. DFT relaxations from its two sides gave the structures before and after it. Those could stop at 0.05 eV/Å, so either may be a shelf and no true minimum.", "top_above_the_reactants_eV": {"rev-vdW-DF2": 1.62, "r²SCAN+rVV10": 1.8, "optB88-vdW": 1.64, "RPBE": 1.67, "range": "0.18 eV, 11% of their mean size (0.18 eV without RPBE)"}, "reaction_energy_eV": {"rev-vdW-DF2": 0.46, "r²SCAN+rVV10": 0.59, "optB88-vdW": 0.48, "RPBE": 0.53, "range": "0.13 eV, 25% of their mean size (0.13 eV without RPBE)", "signs": "agree"}, "rates": {"about": "By transition-state theory, at kT/h over the highest in free energy of the top and the two sides, with no tunnelling, diffusion or count of equivalent paths. Where two fragments meet, a constant is per site, and is to be multiplied by both coverages. The adsorbate's atoms vibrate harmonically on a rigid slab, with imaginary modes and those under 50 cm⁻¹ raised to that, which understates the entropy of what is loosely bound.", "°C": [200, 300, 400], "forward": {"rev-vdW-DF2_zero_point_change_to_the_top_eV": -0.21, "rev-vdW-DF2_prefactor_over_the_top_at_300_°C_per_s": "1.3e+13", "log10_rate_constant_per_s": {"rev-vdW-DF2": [-2.0, 0.7, 2.6], "r²SCAN+rVV10": [-3.8, -0.8, 1.3], "optB88-vdW": [-2.2, 0.6, 2.5], "RPBE": [-2.5, 0.3, 2.2], "range": [1.8, 1.5, 1.3], "range_without_RPBE": [1.8, 1.5, 1.3]}}, "backward": {"rev-vdW-DF2_zero_point_change_to_the_top_eV": 0.01, "rev-vdW-DF2_prefactor_over_the_top_at_300_°C_per_s": "6.8e+12", "log10_rate_constant_per_s": {"rev-vdW-DF2": [0.3, 2.5, 4.1], "r²SCAN+rVV10": [-0.2, 2.1, 3.7], "optB88-vdW": [0.4, 2.6, 4.1], "RPBE": [0.6, 2.7, 4.2], "range": [0.8, 0.6, 0.5], "range_without_RPBE": [0.6, 0.5, 0.4]}}}, "in_rev-vdW-DF2": {"apart": {"MoO2(NH2)Br2*": "Mo to 4 Mo; Br to 1 Mo; N to 1 Mo; O to 1 Mo (×2)", "MoO2(NH)Br2*": "Mo to 4 Mo; Br to 1 Mo; N to 1 Mo; O to 1 Mo (×2)", "H*": "H to 4 Mo"}, "along_the_path": {"before": {"eV_against_the_top_on_the_structures_mesh": -1.37, "parting_N4–H5_Å": 1.02, "bonded": "Mo to 4 Mo; Br to 1 Mo; N to 1 Mo; O to 1 Mo (×2)"}, "top": {"eV_against_the_top_on_the_structures_mesh": 0.0, "parting_N4–H5_Å": 1.39, "bonded": "Mo to 4 Mo; Br to 1 Mo; N to 1 Mo; H to 1 Mo; O to 1 Mo (×2)"}, "after": {"eV_against_the_top_on_the_structures_mesh": -1.14, "parting_N4–H5_Å": 2.72, "bonded": "Mo to 4 Mo; Br to 1 Mo; N to 1 Mo; H to 4 Mo; O to 1 Mo (×2)"}}, "at_the_top": {"bonds_to_the_slab_Å": {"Mo1–Mo(s)": [2.88, 3.02, 3.04, 3.4], "Br3–Mo(s)": [2.59], "N4–Mo(s)": [2.07], "H5–Mo(s)": [1.9], "O7–Mo(s)": [1.94], "O8–Mo(s)": [1.95]}, "own_bonds_Å": {"Mo1–Br2": 2.48, "Mo1–Br3": 2.83, "Mo1–N4": 1.97, "N4–H6": 1.03, "Mo1–O7": 1.88, "Mo1–O8": 1.87}, "bader_charge_e": -1.76, "bader_charges_e": {"Mo1": 1.84, "Br2": -0.43, "Br3": -0.48, "N4": -1.09, "H5": -0.0, "H6": 0.39, "O7": -0.98, "O8": -0.98}, "work_function_eV": {"clean": 4.15, "with_it": 5.26}, "d_band_centre_of_the_bonded_atoms_when_clean_eV": -0.3, "largest_move_of_a_slab_atom_Å": 0.18, "wavenumbers_cm-1": "1311i 34 45 74 83 96 112 124 165 230 246 289 296 422 442 498 521 564 575 615 692 1001 1379 3367", "structure_Å": "Mo1 0.00 0.00 2.03; Br2 -0.31 -0.16 4.49; Br3 1.99 1.99 2.30; N4 -1.39 -1.38 1.86; H5 -1.66 -2.55 1.16; H6 -2.12 -1.54 2.57; O7 -1.07 1.52 1.76; O8 1.51 -1.07 1.75; Mo(s) -1.30 -1.27 -0.20; Mo(s) 1.78 1.76 -0.27; Mo(s) -1.17 1.70 -0.16; Mo(s) 1.73 -1.16 -0.18"}}, "run_times": ["a search for a fragment's poses with the learned potential PET-MAD (116 atoms): 1,817 s on 16 vCPUs (AMD EPYC).", "a search for a step's saddles with the learned potential PET-MAD (116 atoms): 1,688 s on 16 vCPUs (AMD EPYC).", "rev-vdW-DF2 search for a saddle and its ends in our DFT code, with the learned potential PET-MAD choosing the steps (116 atoms): 1,465 s on 16 vCPUs (Intel Xeon).", "rev-vdW-DF2 relaxation of a slab in our DFT code (108 atoms): 56 s on 16 vCPUs (AMD EPYC).", "rev-vdW-DF2 single point on a slab in our DFT code, with a search for lower electronic states, 3 runs (108 to 116 atoms): 31 to 1,487 s each on 16 vCPUs (AMD EPYC, Intel Xeon).", "r²SCAN+rVV10 single point on a slab in our DFT code, with a search for lower electronic states, 2 runs (108 to 116 atoms): 227 to 343 s each on 16 vCPUs (AMD EPYC, Intel Xeon).", "optB88-vdW single point on a slab in our DFT code, with a search for lower electronic states, 2 runs (108 to 116 atoms): 95 to 173 s each on 16 vCPUs (Intel Xeon).", "RPBE single point on a slab in our DFT code, with a search for lower electronic states, 2 runs (108 to 116 atoms): 122 to 239 s each on 16 vCPUs (Intel Xeon).", "searches for saddles and their ends with a learned potential, and not DFT (116 atoms): 14 s on one shared H100.", "rev-vdW-DF2 force constants of an adsorbate by finite differences in our DFT code, 2 runs (116 atoms): 662 to 733 s each on 16 vCPUs (AMD EPYC)."]}